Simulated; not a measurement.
{"formula": "KCr3(SO4)2(OH)6", "space_group": "R-3m", "property": "relaxed structure and formation energy", "method": {"name": "r²SCAN+U (U = 1 eV on Cr)", "program": "dft", "known_error": "On oxides and halides with a U in our tests, it missed measured formation enthalpies by 0.03 eV per atom and volumes by 1% on average. Its competing phases and elements may have used any of our builds. Put on one zero, their energies agreed within 0.13 meV per atom in nine of ten, but about one magnetic run in fifty ended in another state."}, "notes": ["A learned potential took the relaxation's first steps, and DFT finished it. No distortion of lower symmetry was looked for, except any that an order of spins or orbitals brings, so the crystal may be unstable against one.", "The hull is built from a list of measured and predicted phases of these elements, in the same method. Most of those were relaxed by a learned potential and then loosely by DFT, which in a few left the potential's cell as it was.", "The energies of the metals with a U, and of O₂, F₂ and Cl₂, each have a shift that is fitted to measured formation enthalpies.", "The formation energy leaves out zero-point energy, which matters with so much hydrogen.", "A label such as O1 counts that element's sites, in the structure's order.", "The formation energy is relative to bcc K, Cr's fitted energy, H₂ molecules, orthorhombic S₈ and O₂'s fitted energy.", "Our list of phases has no other structure of this formula, so none was compared.", "In our tests on oxides, the gap in r²SCAN with a U missed measured ones by 0.5 eV on average, and was about as often too wide as too narrow.", "r²SCAN+U can choose the wrong magnetic order, or give one to a crystal that really has none."], "caution": "Some of these results are doubtful; see the notes after them.", "values": {"formation_energy_eV_per_atom": -1.764, "energy_above_hull_meV_per_atom": 0, "band_gap_eV": 2.8, "gap_is_direct": false, "least_direct_gap_eV": 2.84, "density_g_per_cm3": 3.12, "volume_Å3_per_atom": 10.01, "magnetic_order": "ferrimagnetic", "kind_of_order_is_decided_in_this_method": false, "net_moment_μB_per_formula_unit": 3.0, "dimensions_of_bonding": 3, "is_polar": false, "nearest_neighbours_Å": {"H–O": 0.97, "S–O": 1.46, "Cr–O": 1.97, "K–O": 2.83}, "neighbours": {"K": "12 O (6 at 2.83 and 6 at 2.94 Å) [distorted KO₁₂ icosahedron]", "Cr": "6 O (4 at 1.97 and 2 at 2.01 Å) [CrO₆ octahedron]", "H": "1 O at 0.97 Å, facing 1 O at 1.94 Å (O–H···O 177°)", "S": "4 O (1 at 1.46 and 3 at 1.49 Å)", "O1": "1 S at 1.46 Å", "O2": "1 S at 1.49 Å, 1 Cr at 2.01 Å (S–O–Cr 129°) and 1 K at 2.94 Å", "O3": "1 H at 0.97 Å, 2 Cr at 1.97 Å (Cr–O–Cr 134°) and 1 K at 2.83 Å"}, "shortest_distances_of_other_pairs_Å": {"K–Cr": 3.55, "Cr–Cr": 3.62}, "lowest_mixture_of_other_formulas": [{"formula": "Cr(OH)3", "space_group": "R-3", "share_of_atoms": 0.538, "formation_energy_eV_per_atom": -1.577, "structure_is_by_analogy": true}, {"formula": "KCr(SO4)2", "space_group": "P-3c1", "share_of_atoms": 0.462, "formation_energy_eV_per_atom": -1.929, "structure_is_from": "the Materials Project"}], "energy_above_that_mixture_meV_per_atom": -24}, "structure": {"cell": {"a": 7.244, "c": 17.184}, "sites": [["K", "3a", 0, 0, 0], ["Cr", "9d", 0.5, 0, 0.5], ["H", "18h", 0.1358, 0.8642, 0.5557], ["S", "6c", 0, 0, 0.3055], ["O", "6c", 0, 0, 0.3904], ["O", "18h", 0.1119, 0.8881, 0.7232], ["O", "18h", 0.1277, 0.8723, 0.1354]], "relaxed_in": "r²SCAN+U (U = 1 eV on Cr)", "before_relaxation": {"source": "a calculated one from the Materials Project", "space_group": "R-3m", "cell": {"a": 7.359, "c": 17.568}, "sites": [["K", "3a", 0, 0, 0], ["Cr", "9d", 0.5, 0, 0.5], ["H", "18h", 0.1361, 0.8639, 0.5564], ["S", "6c", 0, 0, 0.3043], ["O", "6c", 0, 0, 0.388], ["O", "18h", 0.111, 0.889, 0.724], ["O", "18h", 0.128, 0.872, 0.1349]]}}, "measured": ["The measured magnetic order is antiferromagnetic, in a 120° pattern with k = 0, slightly canted, at 1.8 K, by neutron diffraction, on a deuterated powder (Holm-Janas et al., arXiv:2206.07330, 2022).", "The measured Néel temperature is 3.8 K, by neutron diffraction, on a deuterated powder (Holm-Janas et al., arXiv:2206.07330, 2022).", "The measured direction of the moments is in the basal plane, with a slight canting out of it, at 1.8 K, by neutron diffraction, on a deuterated powder (Holm-Janas et al., arXiv:2206.07330, 2022).", "The measured quadrupole coupling of its H atoms is 0.214 MHz, for ²H, by magic-angle-spinning NMR, on a deuterated powder (Holm-Janas et al., arXiv:2206.07330, 2022).", "A real order can be non-collinear, or repeat over a longer distance than any of the few arrangements that are calculated."], "notes_on_the_results": {"notes": ["Through its 6 O, Cr shares corners with 4 Cr (Cr–O–Cr 134°) and 2 S. Through its 4 O, S shares corners with 3 Cr. That count leaves out K.", "The relaxed crystal is itself among the listed phases, one from the Materials Project, and the Materials Project or the COD lists a sample in its space group.", "The magnetic order is undecided, since the lowest states are too close to rank with confidence.", "The gap depends on the order: in r²SCAN+U and on the same k-points, another state, with opposed spins and no net moment, has a gap that is 0.29 eV wider.", "Occupations of the d shells' natural orbitals, out of 1 for each spin, with U = 1 eV on Cr: Cr, majority 0.98 × 3, 0.30, 0.26 and minority 0.24, 0.21, 0.10, 0.08, 0.05.", "The band gap is indirect, from the zone-boundary point k = (0, 0.5, 1) to the zone-boundary point k = (0, 0, 1.5). Both edges of the gap belong to the majority spin. The least direct gap within one spin lies at the zone-boundary point k = (0, 0, 1.5). Here k is in the reciprocal axes of the conventional cell."]}, "run_times": {"relaxation_and_ground_state": ["The learned potential PET-OMat, first guess at the structure, which DFT may not use (26 atoms): 8 s on 4 vCPUs (Intel Xeon).", "r²SCAN+U single point, 4 runs (26 atoms): from 9 s (50 k-points, light settings) to 17 s (50 k-points, spin-polarised, light settings) on 4 vCPUs (AMD EPYC), summing to 58 s.", "r²SCAN+U single point, 10 runs (spin-polarised): from 6 s (26 atoms, 50 k-points, light settings) to 90 s (52 atoms, 108 k-points) on 16 vCPUs (AMD EPYC), summing to 3.7 min.", "r²SCAN+U relaxation (26 atoms, 50 k-points, spin-polarised, 7 steps): 18 s on 16 vCPUs (AMD EPYC).", "r²SCAN+U single point with band energies, 2 runs (26 atoms, 6×6×6 k-mesh, spin-polarised): 18 s (bands at 10 k-points) and 30 s (bands at 68 k-points) on 16 vCPUs (AMD EPYC).", "Together these used 81 vCPU-minutes."]}}